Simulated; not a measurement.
{"material": "amorphous SiO₂/largely crystalline HfO₂ with an oxide layer of 75% V and 25% Sc", "family": "dipole layers between amorphous silica and largely crystalline hafnia", "design": {"dopant": "V", "codopant": "Sc", "share": 25}, "added_cations_1e14_per_cm2": {"Sc": 1.81, "V": 5.44}, "method": "Learned potentials made this structure. NEP89 quenched the two films, and PET-MAD relaxed them, and then, with every mass set to 25 u, melted the middle of the stack at 5000 K, held it at 3200 K for 4.5 ps, cooled it to 1400 K in 9 ps and then to 100 K, and relaxed it. r²SCAN at 500 eV (PAW, Γ point, dipole correction) then relaxed it for up to 12 steps, towards 0.12 eV/Å. Atoms tagged 0 stayed where the potentials put them, and those tagged 2 moved as one body. The undoped stacks' and crystalline oxides' values were calculated beforehand in the DFT code, with the same PAW files. A threshold shift is the vacuum step of a blank, which is the same stack with a layer of HfO₂, less this stack's.", "check_against_measurements": "This method missed its check: for six elements, differences between mean shifts were 0.32 V off, where 0.25 was allowed and predicting no change gives 0.44. That supports a large change's direction, and not its size. The other quantities are unchecked. Measured with Sc alone, in other stacks: −0.05 V for a whole film of its oxide, with fixed charge taken out (Adachi et al., ECS Transactions 11(4), 157, 2007). No measured shift was compared for V.", "limits": "There is no silicon channel, gate metal or fixed charge, and the layer was put at the interface by hand. The potentials have no explicit long-range electrostatics. PET-MAD's energies favour large dipoles more than r²SCAN's do, so it probably exaggerates differences between layers. The slab's free faces can set its gap. The melt's height is fixed by an assumed volume for each oxide, which the added thickness mostly repeats.", "note": "This is one small glass. Its step scatters from glass to glass by 0.6 to 1.2 V, depending on the layer, so only the mean of many is a prediction. A state's shares are as the DFT code divides it among the atoms, and another division would give other shares.", "zero_of_the_shifts": "The blank only adds HfO₂ to HfO₂, which should shift nothing, yet its vacuum step lies 0.26 ± 0.05 V from that of the stack with no layer, for an unknown cause. So the zero of these shifts is unsure by about that much, and those from the blank were mostly more negative than the measured ones. This layer's mean shift is negative from the blank and positive from the stack with no layer, so the calculation doesn't show which way it moves a threshold.", "threshold_shift_of_all_cells_V": {"mean": -0.127, "standard_error": 0.072, "cells": 121, "mean_from_the_stack_with_no_layer": 0.141}, "r2SCAN": {"vacuum_step_hafnia_less_silica_eV": 0.17, "slab_gap_eV": 1.6, "highest_filled_state_shares": {"Si": 0.0, "O": 0.94, "Hf": 0.04, "V": 0.0, "Sc": 0.01}, "lowest_empty_state_shares": {"Si": 0.01, "O": 0.27, "Hf": 0.01, "V": 0.7, "Sc": 0.0}, "threshold_shift_V": -0.567, "largest_force_left_eV_per_angstrom": 0.08, "dopants": {"Sc": {"effective_coordination_number": 4.42, "oxygen_bond_angstrom": 2.059, "share_of_its_oxygens_on_Si": 0.2, "share_of_its_oxygens_on_Hf": 0.7}, "V": {"effective_coordination_number": 3.9, "oxygen_bond_angstrom": 1.724, "share_of_its_oxygens_on_Si": 0.24, "share_of_its_oxygens_on_Hf": 0.72}}, "Si_O_Si_bridges": 41, "oxygens_on_one_Si": 14, "O_O_bonds": 0}, "structure_from_the_learned_potentials": {"cell_angstrom": [10.5, 10.5, 31.0], "elements": "Si O O Si Si Si Si O O Si Si O Si O O O O O O Si O O Si O O O O Si O Si O Si O O O O O O Si O O O Si O Si O Si Si O Si O Si Si O O Si O O O O O O O Si O Si O O O O O O O O O O Hf O O O O O O Hf Hf O Hf Hf Hf Hf O Hf O O Hf Hf Hf O O O O O O Hf Hf O O O O O O O Hf O O Hf O O O O O Hf O Hf O O O O O O O Hf O Hf O Hf Hf O O O Hf O Hf Hf V O O O O O V O O V O V Sc V O O O O O O O Sc O V O O", "tags": "11100111110010101000110110011010100010101011100001110010100110110111010111121121121111111211121121112122112111212211122121112212122112112111221111111111111111111111111111", "positions_angstrom": [[9.17, 3.244, 11.917], [4.468, 4.59, 10.913], [4.26, 5.671, 13.53], [3.596, 3.694, 6.812], [5.059, 10.08, 8.632], [6.76, 7.074, 11.253], [1.782, 7.2, 11.955], [9.673, 1.782, 11.455], [8.691, 3.083, 13.436], [7.096, 1.124, 18.161], [6.963, 6.134, 8.4], [6.933, 4.547, 8.69], [9.15, 0.295, 11.281], [4.485, 0.013, 5.422], [6.527, 5.686, 12.016], [4.47, 0.942, 7.936], [1.609, 1.115, 12.489], [0.477, 1.61, 8.079], [4.698, 9.013, 7.484], [1.615, 8.083, 7.271], [1.799, 6.856, 13.557], [10.268, 5.836, 9.523], [4.222, 6.594, 6.765], [10.401, 4.255, 11.593], [7.965, 3.65, 10.92], [10.227, 4.294, 7.421], [6.672, 10.283, 8.799], [4.317, 9.014, 11.409], [3.903, 1.77, 13.28], [5.058, 1.201, 6.419], [8.133, 7.799, 11.677], [3.952, 9.093, 6.02], [9.762, 10.334, 9.855], [4.401, 7.62, 5.484], [2.312, 8.982, 6.062], [0.42, 6.954, 7.199], [0.268, 7.66, 11.654], [8.428, 6.353, 7.697], [4.315, 3.304, 9.903], [5.656, 6.439, 7.507], [9.743, 9.818, 12.462], [4.059, 3.789, 8.36], [2.729, 2.232, 12.182], [3.294, 2.259, 10.652], [7.185, 3.239, 9.584], [4.502, 2.638, 5.968], [7.608, 0.792, 7.9], [0.862, 3.185, 7.896], [8.03, 2.126, 8.771], [6.474, 10.386, 12.871], [2.676, 6.425, 15.77], [0.775, 4.898, 10.385], [9.959, 5.845, 7.938], [2.048, 3.235, 6.796], [7.522, 0.201, 11.654], [10.395, 0.1, 8.333], [6.876, 7.058, 9.671], [1.39, 3.783, 9.323], [3.802, 5.15, 6.164], [4.278, 9.698, 9.961], [2.919, 8.547, 16.869], [8.996, 0.065, 7.471], [9.28, 7.687, 13.955], [5.139, 4.879, 12.367], [0.916, 9.347, 8.072], [9.493, 8.207, 12.42], [5.76, 2.562, 9.934], [4.947, 10.142, 12.399], [6.688, 1.162, 6.584], [1.928, 5.881, 11.014], [2.917, 7.122, 7.68], [5.397, 7.85, 11.548], [0.541, 6.447, 20.597], [6.426, 4.864, 19.67], [1.285, 9.742, 18.938], [6.885, 0.297, 25.578], [8.129, 2.146, 15.101], [5.91, 2.204, 18.279], [8.815, 6.073, 23.938], [8.69, 7.315, 19.045], [9.6, 6.106, 16.528], [10.079, 4.033, 23.197], [6.344, 3.139, 15.559], [5.46, 4.941, 15.244], [1.104, 0.639, 14.365], [6.663, 2.564, 20.828], [3.618, 6.788, 17.719], [5.207, 6.614, 20.97], [0.38, 2.412, 22.284], [5.413, 5.873, 24.448], [9.173, 7.814, 21.736], [5.761, 2.235, 22.652], [9.278, 10.223, 20.951], [3.726, 9.464, 24.406], [8.081, 3.549, 19.915], [10.482, 5.972, 22.618], [7.752, 7.651, 23.232], [4.184, 2.57, 21.333], [2.858, 8.374, 11.666], [5.078, 5.703, 16.987], [6.797, 4.874, 25.422], [9.634, 2.519, 20.73], [0.517, 7.574, 23.702], [5.645, 9.916, 24.388], [4.993, 3.413, 19.651], [6.514, 8.383, 21.062], [7.559, 2.74, 23.488], [6.362, 6.188, 22.631], [1.493, 3.733, 20.998], [3.894, 7.453, 22.174], [2.137, 2.536, 23.323], [3.894, 10.363, 21.632], [2.889, 0.608, 23.151], [6.211, 7.944, 24.558], [0.443, 8.485, 15.833], [8.127, 9.01, 19.96], [2.195, 5.964, 18.644], [6.53, 0.329, 22.771], [4.771, 4.16, 23.425], [1.794, 0.491, 16.492], [3.659, 6.605, 24.95], [3.08, 4.13, 22.321], [3.787, 0.095, 18.564], [10.39, 0.912, 19.57], [8.694, 9.33, 23.849], [10.038, 0.865, 23.293], [1.561, 2.445, 14.906], [9.05, 2.46, 25.528], [0.253, 4.884, 14.483], [1.986, 5.699, 22.916], [4.606, 1.351, 23.974], [1.505, 4.168, 19.053], [3.353, 3.408, 18.395], [8.327, 0.989, 24.409], [3.745, 3.746, 15.353], [10.299, 9.46, 22.615], [8.451, 4.116, 24.623], [1.323, 4.208, 16.819], [1.112, 0.765, 21.256], [8.781, 5.245, 21.084], [2.609, 7.732, 23.706], [1.604, 9.663, 23.454], [2.258, 4.815, 14.299], [2.501, 2.467, 16.727], [4.976, 2.144, 14.556], [7.563, 0.699, 16.635], [2.408, 3.737, 12.648], [2.335, 9.39, 14.345], [9.316, 9.968, 18.42], [4.246, 1.392, 15.843], [2.445, 9.986, 17.797], [6.694, 10.306, 19.113], [3.984, 5.035, 20.66], [1.884, 7.992, 15.195], [7.824, 8.367, 16.226], [9.599, 6.091, 19.829], [4.879, 9.662, 20.173], [10.218, 4.703, 16.096], [6.861, 6.34, 14.72], [6.907, 9.065, 13.755], [6.453, 1.098, 13.978], [4.528, 7.751, 19.312], [9.676, 0.643, 15.003], [1.072, 2.16, 18.42], [9.033, 3.423, 16.252], [9.208, 9.795, 16.522], [8.438, 1.899, 18.731], [7.681, 7.796, 14.686], [9.877, 4.661, 18.855], [5.602, 3.66, 13.318]]}, "structure_after_r2SCAN": {"cell_angstrom": [10.5, 10.5, 31.0], "elements": "Si O O Si Si Si Si O O Si Si O Si O O O O O O Si O O Si O O O O Si O Si O Si O O O O O O Si O O O Si O Si O Si Si O Si O Si Si O O Si O O O O O O O Si O Si O O O O O O O O O O Hf O O O O O O Hf Hf O Hf Hf Hf Hf O Hf O O Hf Hf Hf O O O O O O Hf Hf O O O O O O O Hf O O Hf O O O O O Hf O Hf O O O O O O O Hf O Hf O Hf Hf O O O Hf O Hf Hf V O O O O O V O O V O V Sc V O O O O O O O Sc O V O O", "tags": "11100111110010101000110110011010100010101011100001110010100110110111010111121121121111111211121121112122112111212211122121112212122112112111221111111111111111111111111111", "positions_angstrom": [[9.327, 3.301, 11.88], [4.641, 4.695, 10.888], [4.557, 5.78, 13.522], [3.596, 3.694, 6.812], [5.059, 10.08, 8.632], [6.98, 7.158, 11.226], [1.997, 7.22, 11.971], [9.853, 1.856, 11.384], [8.927, 3.157, 13.417], [7.648, 1.315, 18.201], [6.963, 6.134, 8.4], [6.933, 4.547, 8.69], [9.281, 0.382, 11.266], [4.485, 0.013, 5.422], [6.749, 5.756, 11.953], [4.47, 0.942, 7.936], [1.815, 1.27, 12.605], [0.477, 1.61, 8.079], [4.698, 9.013, 7.484], [1.615, 8.083, 7.271], [2.048, 6.938, 13.586], [10.326, 5.875, 9.513], [4.222, 6.594, 6.765], [10.531, 4.347, 11.603], [8.094, 3.67, 10.89], [10.227, 4.294, 7.421], [6.672, 10.283, 8.799], [4.525, 9.086, 11.464], [4.147, 1.919, 13.332], [5.058, 1.201, 6.419], [8.394, 7.824, 11.605], [3.952, 9.093, 6.02], [9.814, 10.343, 9.847], [4.401, 7.62, 5.484], [2.312, 8.982, 6.062], [0.42, 6.954, 7.199], [0.524, 7.781, 11.65], [8.428, 6.353, 7.697], [4.396, 3.388, 9.916], [5.656, 6.439, 7.507], [9.878, 9.914, 12.43], [4.059, 3.789, 8.36], [2.924, 2.398, 12.284], [3.371, 2.403, 10.718], [7.239, 3.256, 9.601], [4.502, 2.638, 5.968], [7.608, 0.792, 7.9], [0.862, 3.185, 7.896], [8.03, 2.126, 8.771], [6.675, 10.493, 12.872], [3.16, 6.626, 15.739], [0.868, 4.96, 10.365], [9.959, 5.845, 7.938], [2.048, 3.235, 6.796], [7.66, 0.316, 11.613], [10.395, 0.1, 8.333], [6.934, 7.108, 9.639], [1.39, 3.783, 9.323], [3.802, 5.15, 6.164], [4.354, 9.729, 10.003], [3.402, 8.732, 16.854], [8.996, 0.065, 7.471], [9.569, 7.824, 13.93], [5.362, 4.97, 12.331], [0.916, 9.347, 8.072], [9.718, 8.304, 12.374], [5.812, 2.594, 9.966], [5.132, 10.256, 12.427], [6.688, 1.162, 6.584], [2.052, 5.923, 10.977], [2.917, 7.122, 7.68], [5.684, 8.005, 11.607], [1.162, 6.608, 20.576], [7.04, 5.062, 19.616], [1.855, 9.92, 18.999], [7.523, 0.52, 25.569], [8.502, 2.272, 15.134], [6.47, 2.399, 18.293], [9.453, 6.296, 23.929], [9.301, 7.514, 19.035], [9.959, 6.252, 16.567], [10.717, 4.256, 23.188], [6.722, 3.297, 15.48], [5.813, 5.09, 15.198], [1.528, 0.774, 14.5], [7.271, 2.795, 20.817], [4.199, 7.029, 17.708], [5.837, 6.825, 20.966], [1.003, 2.638, 22.274], [6.05, 6.096, 24.438], [9.819, 8.012, 21.721], [6.397, 2.463, 22.648], [9.898, 10.436, 20.956], [4.363, 9.688, 24.397], [8.676, 3.75, 19.88], [11.124, 6.191, 22.619], [8.389, 7.874, 23.223], [4.797, 2.785, 21.336], [3.115, 8.356, 11.714], [5.581, 5.872, 16.946], [7.435, 5.098, 25.412], [10.249, 2.752, 20.711], [1.155, 7.797, 23.693], [6.283, 10.139, 24.378], [5.573, 3.638, 19.651], [7.135, 8.582, 21.042], [8.197, 2.963, 23.479], [6.999, 6.407, 22.61], [2.122, 3.962, 21.0], [4.533, 7.682, 22.153], [2.775, 2.759, 23.314], [4.537, 10.582, 21.624], [3.527, 0.831, 23.141], [6.848, 8.167, 24.549], [0.868, 8.661, 15.814], [8.758, 9.206, 19.972], [2.781, 6.198, 18.61], [7.168, 0.552, 22.761], [5.409, 4.383, 23.415], [2.294, 0.651, 16.566], [4.296, 6.828, 24.941], [3.712, 4.346, 22.334], [4.365, 0.251, 18.562], [10.97, 1.12, 19.576], [9.332, 9.554, 23.84], [10.676, 1.088, 23.284], [1.951, 2.593, 15.012], [9.688, 2.683, 25.518], [0.54, 4.988, 14.56], [2.624, 5.922, 22.906], [5.243, 1.574, 23.965], [2.094, 4.424, 19.08], [3.901, 3.628, 18.4], [8.965, 1.212, 24.399], [4.135, 3.899, 15.381], [10.937, 9.682, 22.623], [9.089, 4.339, 24.614], [1.815, 4.45, 16.768], [1.73, 1.015, 21.22], [9.366, 5.443, 21.065], [3.246, 7.955, 23.696], [2.242, 9.886, 23.445], [2.552, 4.93, 14.453], [2.982, 2.641, 16.792], [5.33, 2.3, 14.533], [8.021, 0.849, 16.666], [2.629, 3.901, 12.754], [2.804, 9.517, 14.344], [9.888, 10.153, 18.401], [4.683, 1.57, 15.882], [2.996, 10.148, 17.838], [7.294, 10.502, 19.153], [4.604, 5.257, 20.663], [2.31, 8.131, 15.174], [8.169, 8.527, 16.214], [10.192, 6.29, 19.829], [5.501, 9.849, 20.168], [10.594, 4.835, 16.198], [7.211, 6.483, 14.641], [7.183, 9.182, 13.724], [6.752, 1.202, 13.975], [5.133, 7.944, 19.288], [10.09, 0.785, 15.038], [1.614, 2.411, 18.422], [9.4, 3.544, 16.29], [9.625, 9.914, 16.531], [9.014, 2.074, 18.725], [7.99, 7.954, 14.677], [10.462, 4.874, 18.817], [5.872, 3.738, 13.243]]}, "run_times": ["melt and quench of 2 cells with the learned potential PET-MAD, 64 runs (170 atoms): 3,135 to 6,532 s each on 4 vCPUs (AMD EPYC).", "r²SCAN relaxation, 127 runs (170 atoms): 95 to 1,466 s each on 16 vCPUs (AMD EPYC, Intel Xeon).", "HSE06 single point, 4 runs (170 atoms): 606 to 835 s each on 16 vCPUs (AMD EPYC)."]}